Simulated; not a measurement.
{"material": "Nb₃Te on diamond(001)", "family": "contacts to diamond", "design": {"semiconductor": "diamond", "face": "(001)", "contact": "Nb3Te", "termination": null}, "name": "Nb₃Te on diamond(001)", "semiconductor": "diamond", "semiconductor_face": "(001)", "contact": "Nb3Te", "contact_structure": "relaxed from COD 1523365", "contact_space_group": "Pm-3n", "spin": "none, so any magnetic order is left out", "terminating_element": null, "segregated_element": null, "method": "Periodic cells of alternating semiconductor and contact, each with two interfaces and its own orientation of the contact, which takes the strain. The learned potential PET-MAD chose each cell's endings and arrangement. Our DFT code then relaxed all but the semiconductor's middle in r²SCAN (PAW, 480 eV). A barrier joins r²SCAN's Fermi level to the bulk's HSE06 band edges through the electrostatic potential in that middle, with spin–orbit coupling in the valence edge. It and the interface energy are means of the cell's two interfaces. The interface energy is against the bulk semiconductor and the strained contact, whose strain energy is the learned potential's, at the chemical potentials given, which are in the middle of any range that is left free, and against the pure element for any added atoms. That with no reservoir has each cell at the potentials that favour it least, of those that the two crystals allow. A relaxation has settled once its forces are under 0.12 eV/Å and the next step promises under 0.03 eV, or once they are under 0.35 eV/Å and two steps have gained under 0.03 eV.", "check_against_measurements": {"summary": "This method failed its comparison with measurements on such contacts. Against published hole barriers of 38 contacts on bare or terminated diamond, it was 0.62 eV off (root mean square), and 0.31 eV too high on average. The difference between two contacts or terminations was 0.66 eV off, which ties with the 0.67 eV of predicting none. Compounds and interface energies are unchecked. That comparison came before terminated faces were made to keep their order, and a rerun of most of those cases was no better. The calculated gap is 5.30 eV, against a measured 5.47 (as quoted by Baumann and Nemanich, Journal of Applied Physics 83, 2072, 1998). So these values are this method's, and aren't known to be a real contact's.", "properties": {}}, "notes": ["every interface is clean and at 0 K; the search lets the outer 3 to 4 Å of each crystal mix, which for a reactive metal can take up most or all of the contact, as that may be only 11 Å thick", "the search is short and can miss the lowest arrangement, and the barriers have no image lowering or band bending", "the k-mesh is shifted to leave out the zone's centre, so states at a band's very edge aren't sampled; a negative barrier means that the Fermi level lies in the band, and its size is rough", "VASP supplied the band edges' small steps from the k-mesh to the true extrema, and the spin–orbit shift"], "electron_barrier_eV": 3.79, "hole_barrier_eV": 1.5, "hse06_band_gap_eV": 5.3, "interface_energy_J_per_m2": 3.74, "interface_energy_with_no_reservoir_J_per_m2": 3.81, "values_are": "means over the cells", "cells_without_a_result": 0, "barrier_standard_error_eV": 0.31, "barrier_standard_error_is": "from these cells' scatter", "chemical_potentials_against_the_elements_eV": {"C": 0.0, "Nb": -0.15, "Te": -0.46}, "cells": [{"contact_face": "(110)", "contact_strains_percent": [1.4, -4.4], "area_angstrom2": 38.0, "formula": "C133Nb21Te6", "electron_barrier_eV": 3.98, "hole_barrier_eV": 1.32, "interface_energy_J_per_m2": 3.77, "rough_electron_barriers_at_the_semiconductors_upper_and_lower_faces_from_the_field_in_its_middle_eV": [3.91, 4.05], "k_mesh": [6, 4, 1], "largest_force_eV_per_angstrom": 0.247, "relaxation_settled": true, "thickest_mixed_layer_angstrom": 0.3, "contact_atoms": 27, "contact_atoms_over_3.6_angstrom_from_the_semiconductors": 14, "structure_from_the_learned_potential": {"lattice_angstrom": [[5.035, 0.0, 0.0], [0.0, 7.553, 0.0], [1.257, -3.817, 33.245]], "species": ["Nb", "Nb", "Te", "Te", "Nb", "Nb", "Nb", "C", "C", "C", "C", "C", "C", "C", "C", "C", "C", "C", "C", "C", "C", "C", "C", "C", "C", "C", "C", "C", "C", "C", "C", "C", "C", "C", "C", "C", "C", "C", "C", "C", "C", "C", "C", "C", "C", "C", "C", "C", "C", "C", "C", "C", "C", "C", "C", "C", "C", "C", "C", "C", "C", "C", "C", "C", "C", "C", "C", "C", "C", "C", "C", "C", "C", "C", "C", "C", "C", "C", "C", "C", "C", "C", "C", "C", "C", "C", "C", "C", "C", "C", "C", "C", "C", "C", "C", "C", "C", "C", "C", "C", "C", "C", "C", "C", "C", "C", "C", "C", "C", "C", "C", "C", "C", "C", "C", "C", "C", "C", "C", "C", "C", "C", "C", "C", "C", "C", "C", "C", "C", "C", "C", "C", "C", "C", "C", "C", "C", "C", "C", "Nb", "Nb", "C", "Nb", "Nb", "Nb", "Nb", "Te", "Te", "Nb", "Nb", "Nb", "Nb", "Nb", "Nb", "Te", "Te", "Nb", "Nb", "Nb", "Nb"], "cartesian_positions_angstrom": [[1.26, 1.039, -13.644], [3.777, 6.656, -13.638], [1.258, 5.518, -12.852], [3.777, 2.027, -12.681], [3.777, 4.789, -11.546], [1.259, 2.774, -11.177], [1.261, 7.42, -10.897], [0.045, 1.286, -9.864], [2.468, 1.284, -9.859], [5.006, 5.848, -9.716], [2.544, 5.846, -9.71], [2.524, 4.214, -9.709], [5.019, 4.209, -9.705], [3.777, 1.286, -9.074], [1.254, 1.255, -8.936], [1.257, 3.863, -8.899], [3.776, 6.201, -8.876], [1.254, 6.182, -8.885], [3.768, 3.872, -8.874], [3.77, 7.536, -8.09], [3.766, 2.548, -8.078], [1.245, 2.544, -8.036], [1.258, 7.521, -8.027], [1.259, 5.033, -7.902], [3.769, 5.033, -7.889], [5.019, 2.539, -7.155], [2.52, 7.546, -7.157], [2.508, 2.535, -7.158], [5.026, 7.55, -7.159], [2.513, 5.035, -7.051], [-0.004, 5.038, -7.058], [5.032, 1.267, -6.265], [2.518, 1.264, -6.268], [5.032, 6.308, -6.216], [5.024, 3.774, -6.21], [2.516, 3.769, -6.209], [2.52, 6.307, -6.217], [1.259, 1.259, -5.359], [3.773, 1.261, -5.362], [3.775, 6.309, -5.333], [1.26, 6.304, -5.336], [1.252, 3.766, -5.334], [3.77, 3.772, -5.325], [1.26, -0.002, -4.454], [3.777, 0.006, -4.452], [1.259, 5.034, -4.449], [3.777, 5.043, -4.445], [3.777, 2.517, -4.454], [1.258, 2.519, -4.455], [2.518, 0.0, -3.561], [2.518, 2.518, -3.561], [2.518, 5.036, -3.561], [0.0, 0.0, -3.561], [0.0, 2.518, -3.561], [0.0, 5.036, -3.561], [2.518, 1.259, -2.67], [2.518, 3.777, -2.67], [2.518, 6.294, -2.67], [0.0, 1.259, -2.67], [0.0, 3.777, -2.67], [5.036, 6.294, -2.67], [3.777, 6.294, -1.78], [3.777, 1.259, -1.78], [3.777, 3.777, -1.78], [1.259, 6.294, -1.78], [1.259, 1.259, -1.78], [1.259, 3.777, -1.78], [3.777, 7.553, -0.89], [3.777, 2.518, -0.89], [3.777, 5.036, -0.89], [1.259, 7.553, -0.89], [1.259, 2.518, -0.89], [1.259, 5.036, -0.89], [0.0, 5.036, 0.0], [0.0, 0.0, 0.0], [0.0, 2.518, 0.0], [2.518, 5.036, 0.0], [2.518, 0.0, 0.0], [2.518, 2.518, 0.0], [0.0, 6.294, 0.89], [0.0, 1.259, 0.89], [0.0, 3.777, 0.89], [2.518, 6.294, 0.89], [2.518, 1.259, 0.89], [2.518, 3.777, 0.89], [1.259, 3.777, 1.78], [1.259, 6.294, 1.78], [1.259, 1.259, 1.78], [3.777, 3.777, 1.78], [3.777, 6.294, 1.78], [3.777, 1.259, 1.78], [1.259, 5.036, 2.67], [1.259, 7.553, 2.67], [1.259, 2.518, 2.67], [3.777, 5.036, 2.67], [3.777, 7.553, 2.67], [3.777, 2.518, 2.67], [2.518, 2.518, 3.561], [2.518, 5.036, 3.561], [2.518, 0.0, 3.561], [5.036, 2.518, 3.561], [5.036, 5.036, 3.561], [5.036, 0.0, 3.561], [5.026, 1.271, 4.44], [2.516, 1.268, 4.441], [2.516, 6.284, 4.435], [5.031, 6.285, 4.44], [2.512, 3.773, 4.465], [5.036, 3.778, 4.468], [1.259, 6.292, 5.315], [3.77, 1.27, 5.331], [1.253, 1.264, 5.32], [3.772, 6.286, 5.325], [1.259, 3.771, 5.372], [3.772, 3.78, 5.367], [1.255, 7.551, 6.172], [3.765, 7.553, 6.177], [3.764, 2.511, 6.265], [1.253, 5.056, 6.242], [1.243, 2.496, 6.264], [3.777, 5.05, 6.265], [2.505, 7.54, 7.032], [5.033, 0.007, 7.022], [0.013, 5.061, 7.146], [2.498, 2.498, 7.158], [5.024, 2.466, 7.174], [2.502, 5.082, 7.159], [5.024, 6.389, 8.007], [2.503, 1.158, 8.007], [2.504, 6.381, 8.031], [0.0, 1.154, 8.038], [5.028, 3.741, 8.047], [2.515, 3.834, 8.059], [3.777, 0.811, 8.84], [3.748, 6.744, 8.84], [1.248, 6.715, 8.855], [3.78, 3.791, 8.876], [1.259, 0.809, 8.866], [1.244, 3.793, 8.922], [4.837, 5.196, 10.167], [2.912, 2.445, 10.221], [1.224, 3.652, 10.354], [1.248, 0.035, 11.025], [3.769, 7.547, 11.067], [2.507, 4.65, 12.03], [5.041, 2.916, 12.039], [5.022, 5.674, 13.039], [2.535, 1.866, 13.068], [5.045, 0.918, 13.969], [2.511, 6.609, 13.959], [1.256, 3.772, 14.899], [3.778, 3.774, 14.902], [2.519, 0.926, 15.844], [5.036, 6.622, 15.838], [2.518, 5.646, 16.762], [5.035, 1.89, 16.789], [5.036, 4.689, 17.742], [2.517, 2.869, 17.734], [1.248, 7.514, 18.602], [3.784, 7.514, 18.606]]}, "structure_relaxed_in_r2scan": {"lattice_angstrom": [[5.035, 0.0, 0.0], [0.0, 7.553, 0.0], [1.282, -3.952, 33.227]], "species": ["Nb", "Nb", "Te", "Te", "Nb", "Nb", "Nb", "C", "C", "C", "C", "C", "C", "C", "C", "C", "C", "C", "C", "C", "C", "C", "C", "C", "C", "C", "C", "C", "C", "C", "C", "C", "C", "C", "C", "C", "C", "C", "C", "C", "C", "C", "C", "C", "C", "C", "C", "C", "C", "C", "C", "C", "C", "C", "C", "C", "C", "C", "C", "C", "C", "C", "C", "C", "C", "C", "C", "C", "C", "C", "C", "C", "C", "C", "C", "C", "C", "C", "C", "C", "C", "C", "C", "C", "C", "C", "C", "C", "C", "C", "C", "C", "C", "C", "C", "C", "C", "C", "C", "C", "C", "C", "C", "C", "C", "C", "C", "C", "C", "C", "C", "C", "C", "C", "C", "C", "C", "C", "C", "C", "C", "C", "C", "C", "C", "C", "C", "C", "C", "C", "C", "C", "C", "C", "C", "C", "C", "C", "C", "Nb", "Nb", "C", "Nb", "Nb", "Nb", "Nb", "Te", "Te", "Nb", "Nb", "Nb", "Nb", "Nb", "Nb", "Te", "Te", "Nb", "Nb", "Nb", "Nb"], "cartesian_positions_angstrom": [[1.26, 1.101, -13.574], [3.773, 6.758, -13.595], [1.256, 5.521, -12.869], [3.776, 2.096, -12.637], [3.782, 4.946, -11.466], [1.254, 2.759, -11.134], [1.266, 7.416, -10.964], [0.065, 1.304, -9.875], [2.458, 1.302, -9.875], [5.015, 5.866, -9.716], [2.541, 5.869, -9.712], [2.523, 4.205, -9.713], [5.024, 4.2, -9.708], [3.779, 1.289, -9.082], [1.261, 1.271, -8.921], [1.259, 3.866, -8.881], [3.78, 6.205, -8.876], [1.258, 6.188, -8.881], [3.771, 3.862, -8.878], [3.776, 7.548, -8.105], [3.777, 2.54, -8.088], [1.26, 2.547, -8.028], [1.258, 7.532, -8.04], [1.26, 5.034, -7.893], [3.774, 5.035, -7.895], [5.03, 2.523, -7.156], [2.523, 7.548, -7.166], [2.525, 2.526, -7.154], [5.029, 7.547, -7.165], [2.518, 5.033, -7.045], [-0.0, 5.03, -7.05], [5.028, 1.257, -6.265], [2.52, 1.257, -6.266], [5.027, 6.308, -6.218], [5.032, 3.76, -6.213], [2.524, 3.763, -6.208], [2.519, 6.311, -6.216], [1.257, 1.262, -5.365], [3.774, 1.26, -5.361], [3.774, 6.307, -5.329], [1.255, 6.309, -5.334], [1.258, 3.759, -5.332], [3.78, 3.76, -5.327], [1.259, 0.008, -4.456], [3.776, 0.007, -4.452], [1.259, 5.033, -4.452], [3.776, 5.033, -4.449], [3.777, 2.51, -4.448], [1.258, 2.512, -4.451], [2.518, 0.0, -3.561], [2.518, 2.518, -3.561], [2.518, 5.036, -3.561], [0.0, 0.0, -3.561], [0.0, 2.518, -3.561], [0.0, 5.036, -3.561], [2.518, 1.259, -2.67], [2.518, 3.777, -2.67], [2.518, 6.294, -2.67], [0.0, 1.259, -2.67], [0.0, 3.777, -2.67], [5.036, 6.294, -2.67], [3.777, 6.294, -1.78], [3.777, 1.259, -1.78], [3.777, 3.777, -1.78], [1.259, 6.294, -1.78], [1.259, 1.259, -1.78], [1.259, 3.777, -1.78], [3.777, 7.553, -0.89], [3.777, 2.518, -0.89], [3.777, 5.036, -0.89], [1.259, 7.553, -0.89], [1.259, 2.518, -0.89], [1.259, 5.036, -0.89], [0.0, 5.036, 0.0], [0.0, 0.0, 0.0], [0.0, 2.518, 0.0], [2.518, 5.036, 0.0], [2.518, 0.0, 0.0], [2.518, 2.518, 0.0], [0.0, 6.294, 0.89], [0.0, 1.259, 0.89], [0.0, 3.777, 0.89], [2.518, 6.294, 0.89], [2.518, 1.259, 0.89], [2.518, 3.777, 0.89], [1.259, 3.777, 1.78], [1.259, 6.294, 1.78], [1.259, 1.259, 1.78], [3.777, 3.777, 1.78], [3.777, 6.294, 1.78], [3.777, 1.259, 1.78], [1.259, 5.036, 2.67], [1.259, 7.553, 2.67], [1.259, 2.518, 2.67], [3.777, 5.036, 2.67], [3.777, 7.553, 2.67], [3.777, 2.518, 2.67], [2.518, 2.518, 3.561], [2.518, 5.036, 3.561], [2.518, 0.0, 3.561], [5.036, 2.518, 3.561], [5.036, 5.036, 3.561], [5.036, 0.0, 3.561], [5.032, 1.27, 4.441], [2.517, 1.27, 4.442], [2.518, 6.284, 4.44], [5.035, 6.284, 4.442], [2.514, 3.775, 4.473], [5.033, 3.776, 4.471], [1.259, 6.288, 5.32], [3.774, 1.268, 5.325], [1.256, 1.267, 5.32], [3.777, 6.286, 5.324], [1.255, 3.778, 5.376], [3.775, 3.775, 5.377], [1.261, 7.555, 6.167], [3.779, 7.555, 6.169], [3.768, 2.501, 6.27], [1.258, 5.055, 6.26], [1.257, 2.501, 6.266], [3.771, 5.05, 6.263], [2.518, 7.542, 7.017], [5.043, 0.014, 7.021], [-0.001, 5.054, 7.154], [2.506, 2.498, 7.172], [5.032, 2.473, 7.174], [2.512, 5.082, 7.171], [5.034, 6.396, 7.987], [2.524, 1.153, 7.997], [2.509, 6.388, 8.025], [0.024, 1.167, 8.036], [5.02, 3.748, 8.066], [2.513, 3.825, 8.079], [3.8, 0.802, 8.833], [3.763, 6.748, 8.836], [1.252, 6.732, 8.845], [3.765, 3.752, 8.913], [1.294, 0.81, 8.863], [1.244, 3.802, 8.934], [4.958, 5.195, 10.056], [2.851, 2.335, 10.22], [1.196, 3.551, 10.35], [1.261, -0.035, 11.07], [3.781, 7.49, 11.061], [2.551, 4.605, 11.991], [5.08, 2.887, 12.051], [5.06, 5.633, 13.003], [2.574, 1.799, 13.052], [5.074, 0.863, 13.948], [2.551, 6.556, 13.921], [1.273, 3.703, 14.864], [3.799, 3.717, 14.89], [2.544, 0.88, 15.836], [5.057, 6.551, 15.808], [2.541, 5.584, 16.735], [5.062, 1.845, 16.766], [5.064, 4.652, 17.732], [2.542, 2.821, 17.716], [1.264, 7.422, 18.57], [3.809, 7.422, 18.571]]}}, {"contact_face": "(100)", "contact_strains_percent": [1.4, 1.4], "area_angstrom2": 57.1, "formula": "C162Nb32Te10", "electron_barrier_eV": 4.21, "hole_barrier_eV": 1.09, "interface_energy_J_per_m2": 4.18, "k_mesh": [4, 4, 1], "largest_force_eV_per_angstrom": 0.319, "relaxation_settled": true, "thickest_mixed_layer_angstrom": 0.0, "contact_atoms": 42, "contact_atoms_over_3.6_angstrom_from_the_semiconductors": 26, "structure_from_the_learned_potential": {"lattice_angstrom": [[7.553, 0.0, 0.0], [0.0, 7.553, 0.0], [1.266, 2.522, 30.636]], "species": ["Nb", "Nb", "Te", "Te", "Nb", "Nb", "Nb", "Nb", "Nb", "Nb", "C", "C", "C", "C", "C", "C", "C", "C", "C", "C", "C", "C", "C", "C", "C", "C", "C", "C", "C", "C", "C", "C", "C", "C", "C", "C", "C", "C", "C", "C", "C", "C", "C", "C", "C", "C", "C", "C", "C", "C", "C", "C", "C", "C", "C", "C", "C", "C", "C", "C", "C", "C", "C", "C", "C", "C", "C", "C", "C", "C", "C", "C", "C", "C", "C", "C", "C", "C", "C", "C", "C", "C", "C", "C", "C", "C", "C", "C", "C", "C", "C", "C", "C", "C", "C", "C", "C", "C", "C", "C", "C", "C", "C", "C", "C", "C", "C", "C", "C", "C", "C", "C", "C", "C", "C", "C", "C", "C", "C", "C", "C", "C", "C", "C", "C", "C", "C", "C", "C", "C", "C", "C", "C", "C", "C", "C", "C", "C", "C", "C", "C", "C", "C", "C", "C", "C", "C", "C", "C", "C", "C", "C", "C", "C", "C", "C", "C", "C", "C", "C", "C", "C", "C", "C", "C", "C", "C", "C", "C", "C", "C", "C", "Nb", "Nb", "Nb", "Nb", "Nb", "Nb", "Te", "Te", "Nb", "Nb", "Nb", "Nb", "Te", "Te", "Nb", "Nb", "Nb", "Nb", "Te", "Te", "Nb", "Nb", "Nb", "Nb", "Nb", "Nb", "Nb", "Nb", "Te", "Te", "Nb", "Nb"], "cartesian_positions_angstrom": [[0.179, 4.828, -10.927], [3.906, 0.958, -10.895], [1.808, 2.806, -9.854], [5.813, 6.595, -9.816], [2.849, 5.594, -9.645], [1.102, 7.527, -9.456], [5.021, 3.81, -9.254], [6.508, 1.321, -8.269], [3.533, 1.23, -8.198], [0.065, 4.923, -7.981], [3.775, 4.977, -7.93], [2.458, 5.013, -7.183], [5.039, 5.002, -7.162], [5.042, 2.56, -7.158], [5.055, 0.076, -7.142], [0.448, 7.526, -7.086], [2.045, 7.527, -7.085], [0.458, 2.571, -7.046], [2.083, 2.509, -6.997], [5.072, 6.337, -6.336], [2.438, 6.282, -6.275], [5.052, 3.767, -6.26], [5.033, 1.282, -6.254], [2.461, 3.762, -6.242], [0.061, 6.321, -6.246], [0.058, 1.275, -6.221], [2.417, 1.26, -6.192], [0.071, 3.729, -6.179], [6.323, 6.315, -5.412], [3.77, 6.322, -5.407], [3.759, 3.756, -5.372], [6.312, 3.758, -5.363], [6.309, 1.266, -5.349], [3.739, 1.263, -5.347], [1.259, 6.247, -5.311], [1.263, 3.814, -5.282], [1.244, 1.257, -5.246], [3.772, 5.036, -4.49], [6.306, 5.042, -4.48], [3.768, 7.557, -4.473], [6.3, 7.55, -4.471], [6.306, 2.514, -4.449], [3.764, 2.516, -4.458], [1.254, 2.533, -4.409], [1.254, 7.535, -4.425], [1.268, 5.039, -4.41], [0.0, 0.0, -3.561], [0.0, 2.518, -3.561], [0.0, 5.036, -3.561], [2.518, 0.0, -3.561], [2.518, 2.518, -3.561], [2.518, 5.036, -3.561], [5.036, 0.0, -3.561], [5.036, 2.518, -3.561], [5.036, 5.036, -3.561], [0.0, 1.259, -2.67], [0.0, 3.777, -2.67], [0.0, 6.294, -2.67], [2.518, 1.259, -2.67], [2.518, 3.777, -2.67], [2.518, 6.294, -2.67], [5.036, 1.259, -2.67], [5.036, 3.777, -2.67], [5.036, 6.294, -2.67], [1.259, 6.294, -1.78], [1.259, 1.259, -1.78], [1.259, 3.777, -1.78], [3.777, 6.294, -1.78], [3.777, 1.259, -1.78], [3.777, 3.777, -1.78], [6.294, 6.294, -1.78], [6.294, 1.259, -1.78], [6.294, 3.777, -1.78], [1.259, 7.553, -0.89], [1.259, 2.518, -0.89], [1.259, 5.036, -0.89], [3.777, 7.553, -0.89], [3.777, 2.518, -0.89], [3.777, 5.036, -0.89], [6.294, 7.553, -0.89], [6.294, 2.518, -0.89], [6.294, 5.036, -0.89], [2.518, 5.036, 0.0], [2.518, 0.0, 0.0], [2.518, 2.518, 0.0], [5.036, 5.036, 0.0], [5.036, 0.0, 0.0], [5.036, 2.518, 0.0], [7.553, 5.036, 0.0], [7.553, 0.0, 0.0], [7.553, 2.518, 0.0], [2.518, 6.294, 0.89], [2.518, 1.259, 0.89], [2.518, 3.777, 0.89], [5.036, 6.294, 0.89], [5.036, 1.259, 0.89], [5.036, 3.777, 0.89], [7.553, 6.294, 0.89], [7.553, 1.259, 0.89], [7.553, 3.777, 0.89], [3.777, 3.777, 1.78], [3.777, 6.294, 1.78], [3.777, 1.259, 1.78], [6.294, 3.777, 1.78], [6.294, 6.294, 1.78], [6.294, 1.259, 1.78], [1.259, 3.777, 1.78], [1.259, 6.294, 1.78], [1.259, 1.259, 1.78], [3.777, 5.036, 2.67], [3.777, 7.553, 2.67], [3.777, 2.518, 2.67], [6.294, 5.036, 2.67], [6.294, 7.553, 2.67], [6.294, 2.518, 2.67], [1.259, 5.036, 2.67], [1.259, 7.553, 2.67], [1.259, 2.518, 2.67], [5.036, 2.518, 3.561], [5.036, 5.036, 3.561], [5.036, 0.0, 3.561], [7.553, 2.518, 3.561], [7.553, 5.036, 3.561], [7.553, 0.0, 3.561], [2.518, 2.518, 3.561], [2.518, 5.036, 3.561], [2.518, 0.0, 3.561], [5.03, 1.265, 4.437], [7.558, 1.266, 4.434], [7.552, 6.284, 4.444], [5.031, 3.774, 4.444], [5.025, 6.276, 4.445], [0.007, 3.788, 4.449], [2.518, 1.258, 4.448], [2.517, 6.292, 4.467], [2.524, 3.782, 4.48], [6.299, 1.264, 5.294], [6.296, 3.77, 5.3], [6.285, 6.268, 5.31], [1.248, 1.259, 5.343], [1.252, 6.291, 5.366], [3.783, 1.262, 5.338], [3.782, 6.287, 5.357], [3.792, 3.782, 5.379], [1.25, 3.787, 5.384], [6.276, 7.543, 6.125], [6.303, 2.549, 6.16], [6.286, 4.98, 6.211], [1.232, 7.561, 6.223], [3.801, 0.008, 6.23], [1.257, 2.502, 6.259], [3.807, 2.504, 6.256], [3.803, 5.054, 6.301], [1.242, 5.055, 6.308], [5.117, 2.459, 7.065], [7.451, 7.546, 7.061], [5.106, 0.007, 7.11], [2.518, 0.015, 7.141], [7.504, 2.501, 7.128], [5.086, 5.054, 7.146], [2.547, 2.515, 7.16], [7.477, 5.016, 7.17], [2.546, 5.077, 7.243], [7.122, 1.238, 7.878], [5.501, 1.307, 7.935], [5.488, 6.262, 7.98], [7.08, 6.267, 7.973], [2.547, 6.37, 8.047], [2.533, 1.298, 8.051], [2.509, 3.736, 8.061], [7.488, 3.751, 8.071], [1.245, 3.706, 8.824], [5.108, 3.632, 8.876], [1.018, 7.52, 9.082], [3.995, 0.06, 9.159], [2.498, 2.538, 10.149], [6.141, 6.269, 10.349], [0.342, 4.346, 10.541], [3.308, 5.325, 10.706], [6.858, 1.545, 10.745], [1.402, 7.251, 11.781], [5.229, 3.569, 11.815], [4.298, 6.278, 13.214], [0.535, 2.519, 13.156], [7.108, 5.383, 13.161], [3.39, 1.554, 12.967], [2.38, 4.382, 13.205], [6.19, 0.596, 13.264], [1.485, 7.247, 14.434], [5.237, 3.453, 14.436], [3.366, 5.356, 15.763], [7.143, 1.58, 15.765], [2.431, 2.493, 15.703], [6.208, 6.271, 15.827], [0.522, 4.403, 15.772], [4.299, 0.626, 15.76], [1.461, 7.23, 17.092], [5.26, 3.468, 17.093], [4.312, 6.296, 18.373], [0.522, 2.501, 18.312], [7.167, 5.329, 18.564], [3.333, 1.605, 18.372], [2.414, 4.373, 18.265], [6.156, 0.604, 18.325]]}, "structure_relaxed_in_r2scan": {"lattice_angstrom": [[7.553, 0.0, 0.0], [0.0, 7.553, 0.0], [1.274, 2.549, 30.555]], "species": ["Nb", "Nb", "Te", "Te", "Nb", "Nb", "Nb", "Nb", "Nb", "Nb", "C", "C", "C", "C", "C", "C", "C", "C", "C", "C", "C", "C", "C", "C", "C", "C", "C", "C", "C", "C", "C", "C", "C", "C", "C", "C", "C", "C", "C", "C", "C", "C", "C", "C", "C", "C", "C", "C", "C", "C", "C", "C", "C", "C", "C", "C", "C", "C", "C", "C", "C", "C", "C", "C", "C", "C", "C", "C", "C", "C", "C", "C", "C", "C", "C", "C", "C", "C", "C", "C", "C", "C", "C", "C", "C", "C", "C", "C", "C", "C", "C", "C", "C", "C", "C", "C", "C", "C", "C", "C", "C", "C", "C", "C", "C", "C", "C", "C", "C", "C", "C", "C", "C", "C", "C", "C", "C", "C", "C", "C", "C", "C", "C", "C", "C", "C", "C", "C", "C", "C", "C", "C", "C", "C", "C", "C", "C", "C", "C", "C", "C", "C", "C", "C", "C", "C", "C", "C", "C", "C", "C", "C", "C", "C", "C", "C", "C", "C", "C", "C", "C", "C", "C", "C", "C", "C", "C", "C", "C", "C", "C", "C", "Nb", "Nb", "Nb", "Nb", "Nb", "Nb", "Te", "Te", "Nb", "Nb", "Nb", "Nb", "Te", "Te", "Nb", "Nb", "Nb", "Nb", "Te", "Te", "Nb", "Nb", "Nb", "Nb", "Nb", "Nb", "Nb", "Nb", "Te", "Te", "Nb", "Nb"], "cartesian_positions_angstrom": [[0.095, 4.704, -10.883], [3.855, 0.846, -10.835], [1.824, 2.735, -9.822], [5.794, 6.566, -9.835], [2.814, 5.517, -9.632], [1.073, 7.511, -9.457], [4.923, 3.729, -9.247], [6.538, 1.328, -8.3], [3.509, 1.182, -8.194], [0.026, 4.86, -7.971], [3.763, 5.027, -7.91], [2.451, 5.01, -7.167], [5.052, 5.013, -7.17], [5.046, 2.543, -7.178], [5.111, 0.086, -7.149], [0.448, 7.528, -7.087], [2.039, 7.522, -7.075], [0.454, 2.546, -7.041], [2.09, 2.498, -7.001], [5.077, 6.34, -6.338], [2.45, 6.273, -6.266], [5.051, 3.767, -6.275], [5.037, 1.282, -6.244], [2.471, 3.761, -6.244], [0.044, 6.314, -6.26], [0.067, 1.268, -6.213], [2.408, 1.259, -6.176], [0.08, 3.722, -6.176], [6.317, 6.318, -5.406], [3.771, 6.318, -5.413], [3.773, 3.769, -5.377], [6.317, 3.766, -5.371], [6.314, 1.275, -5.343], [3.747, 1.267, -5.344], [1.251, 6.243, -5.316], [1.27, 3.802, -5.281], [1.241, 1.242, -5.237], [3.774, 5.046, -4.485], [6.305, 5.045, -4.482], [3.774, 7.552, -4.475], [6.297, 7.556, -4.468], [6.301, 2.526, -4.456], [3.766, 2.527, -4.464], [1.261, 2.523, -4.408], [1.252, 7.526, -4.418], [1.261, 5.031, -4.418], [0.0, 0.0, -3.561], [0.0, 2.518, -3.561], [0.0, 5.036, -3.561], [2.518, 0.0, -3.561], [2.518, 2.518, -3.561], [2.518, 5.036, -3.561], [5.036, 0.0, -3.561], [5.036, 2.518, -3.561], [5.036, 5.036, -3.561], [0.0, 1.259, -2.67], [0.0, 3.777, -2.67], [0.0, 6.294, -2.67], [2.518, 1.259, -2.67], [2.518, 3.777, -2.67], [2.518, 6.294, -2.67], [5.036, 1.259, -2.67], [5.036, 3.777, -2.67], [5.036, 6.294, -2.67], [1.259, 6.294, -1.78], [1.259, 1.259, -1.78], [1.259, 3.777, -1.78], [3.777, 6.294, -1.78], [3.777, 1.259, -1.78], [3.777, 3.777, -1.78], [6.294, 6.294, -1.78], [6.294, 1.259, -1.78], [6.294, 3.777, -1.78], [1.259, 7.553, -0.89], [1.259, 2.518, -0.89], [1.259, 5.036, -0.89], [3.777, 7.553, -0.89], [3.777, 2.518, -0.89], [3.777, 5.036, -0.89], [6.294, 7.553, -0.89], [6.294, 2.518, -0.89], [6.294, 5.036, -0.89], [2.518, 5.036, 0.0], [2.518, 0.0, 0.0], [2.518, 2.518, 0.0], [5.036, 5.036, 0.0], [5.036, 0.0, 0.0], [5.036, 2.518, 0.0], [7.553, 5.036, 0.0], [7.553, 0.0, 0.0], [7.553, 2.518, 0.0], [2.518, 6.294, 0.89], [2.518, 1.259, 0.89], [2.518, 3.777, 0.89], [5.036, 6.294, 0.89], [5.036, 1.259, 0.89], [5.036, 3.777, 0.89], [7.553, 6.294, 0.89], [7.553, 1.259, 0.89], [7.553, 3.777, 0.89], [3.777, 3.777, 1.78], [3.777, 6.294, 1.78], [3.777, 1.259, 1.78], [6.294, 3.777, 1.78], [6.294, 6.294, 1.78], [6.294, 1.259, 1.78], [1.259, 3.777, 1.78], [1.259, 6.294, 1.78], [1.259, 1.259, 1.78], [3.777, 5.036, 2.67], [3.777, 7.553, 2.67], [3.777, 2.518, 2.67], [6.294, 5.036, 2.67], [6.294, 7.553, 2.67], [6.294, 2.518, 2.67], [1.259, 5.036, 2.67], [1.259, 7.553, 2.67], [1.259, 2.518, 2.67], [5.036, 2.518, 3.561], [5.036, 5.036, 3.561], [5.036, 0.0, 3.561], [7.553, 2.518, 3.561], [7.553, 5.036, 3.561], [7.553, 0.0, 3.561], [2.518, 2.518, 3.561], [2.518, 5.036, 3.561], [2.518, 0.0, 3.561], [5.03, 1.265, 4.431], [7.554, 1.259, 4.431], [7.556, 6.285, 4.449], [5.034, 3.78, 4.447], [5.031, 6.285, 4.444], [0.005, 3.783, 4.45], [2.523, 1.258, 4.457], [2.519, 6.294, 4.467], [2.525, 3.782, 4.482], [6.296, 1.267, 5.284], [6.296, 3.78, 5.305], [6.286, 6.266, 5.31], [1.248, 1.266, 5.344], [1.256, 6.291, 5.37], [3.786, 1.269, 5.344], [3.784, 6.297, 5.363], [3.796, 3.788, 5.38], [1.255, 3.78, 5.382], [6.279, 7.543, 6.12], [6.304, 2.546, 6.158], [6.281, 4.985, 6.211], [1.23, 7.563, 6.231], [3.798, 0.02, 6.234], [1.256, 2.502, 6.27], [3.797, 2.506, 6.261], [3.806, 5.058, 6.304], [1.25, 5.054, 6.309], [5.117, 2.46, 7.05], [7.448, 7.555, 7.061], [5.105, 0.015, 7.099], [2.52, 0.027, 7.135], [7.502, 2.499, 7.124], [5.079, 5.054, 7.17], [2.534, 2.513, 7.17], [7.48, 5.018, 7.156], [2.563, 5.086, 7.23], [7.127, 1.238, 7.885], [5.493, 1.295, 7.927], [5.481, 6.283, 7.976], [7.074, 6.27, 7.968], [2.594, 6.383, 8.043], [2.528, 1.288, 8.067], [2.529, 3.76, 8.063], [7.483, 3.748, 8.049], [1.236, 3.772, 8.801], [5.068, 3.538, 8.869], [0.996, 7.487, 9.082], [4.02, 0.076, 9.196], [2.406, 2.486, 10.139], [6.103, 6.261, 10.34], [0.344, 4.307, 10.544], [3.289, 5.307, 10.717], [6.873, 1.503, 10.7], [1.346, 7.157, 11.72], [5.168, 3.482, 11.771], [4.236, 6.196, 13.233], [0.472, 2.45, 13.138], [7.043, 5.301, 13.159], [3.32, 1.457, 12.919], [2.328, 4.297, 13.184], [6.12, 0.511, 13.204], [1.452, 7.183, 14.388], [5.143, 3.339, 14.403], [3.303, 5.257, 15.739], [7.079, 1.48, 15.702], [2.371, 2.399, 15.652], [6.15, 6.178, 15.791], [0.459, 4.323, 15.727], [4.236, 0.545, 15.714], [1.368, 7.118, 17.039], [5.229, 3.405, 17.051], [4.256, 6.228, 18.301], [0.467, 2.419, 18.204], [7.099, 5.234, 18.525], [3.271, 1.522, 18.292], [2.35, 4.286, 18.23], [6.105, 0.526, 18.263]]}}, {"contact_face": "(100)", "contact_strains_percent": [-4.4, -4.4], "area_angstrom2": 25.4, "formula": "C88Nb16Te5", "electron_barrier_eV": 3.19, "hole_barrier_eV": 2.1, "interface_energy_J_per_m2": 3.29, "k_mesh": [6, 6, 1], "largest_force_eV_per_angstrom": 0.217, "relaxation_settled": true, "thickest_mixed_layer_angstrom": 0.0, "contact_atoms": 21, "contact_atoms_over_3.6_angstrom_from_the_semiconductors": 13, "structure_from_the_learned_potential": {"lattice_angstrom": [[5.035, 0.0, 0.0], [0.0, 5.035, 0.0], [-0.012, 1.247, 34.324]], "species": ["Nb", "Te", "Nb", "Nb", "Nb", "C", "C", "C", "C", "C", "C", "C", "C", "C", "C", "C", "C", "C", "C", "C", "C", "C", "C", "C", "C", "C", "C", "C", "C", "C", "C", "C", "C", "C", "C", "C", "C", "C", "C", "C", "C", "C", "C", "C", "C", "C", "C", "C", "C", "C", "C", "C", "C", "C", "C", "C", "C", "C", "C", "C", "C", "C", "C", "C", "C", "C", "C", "C", "C", "C", "C", "C", "C", "C", "C", "C", "C", "C", "C", "C", "C", "C", "C", "C", "C", "C", "C", "C", "C", "C", "C", "C", "C", "Nb", "Nb", "Nb", "Te", "Nb", "Te", "Nb", "Nb", "Nb", "Nb", "Nb", "Te", "Nb", "Te", "Nb", "Nb"], "cartesian_positions_angstrom": [[5.04, 0.004, -12.678], [5.039, 2.524, -11.47], [2.521, 3.817, -11.111], [2.519, 1.232, -11.113], [5.04, 0.012, -9.973], [1.689, 3.793, -8.858], [3.349, 1.25, -8.863], [3.356, 3.786, -8.861], [1.686, 1.258, -8.863], [3.684, 2.517, -8.061], [1.352, 2.524, -8.058], [1.36, 0.009, -8.002], [3.681, 0.003, -8.007], [-0.0, 2.524, -7.228], [5.036, 0.0, -7.172], [2.519, 2.526, -7.048], [2.523, 0.001, -7.015], [5.039, 3.775, -6.277], [5.043, 1.266, -6.285], [2.521, 1.27, -6.188], [2.518, 3.774, -6.177], [1.253, 1.264, -5.343], [1.249, 3.769, -5.337], [3.79, 3.781, -5.339], [3.792, 1.268, -5.344], [1.247, 0.002, -4.452], [1.246, 2.514, -4.446], [3.789, 0.008, -4.45], [3.79, 2.524, -4.451], [2.518, 2.518, -3.561], [2.518, 0.0, -3.561], [0.0, 2.518, -3.561], [0.0, 0.0, -3.561], [2.518, 3.777, -2.67], [2.518, 1.259, -2.67], [0.0, 3.777, -2.67], [0.0, 1.259, -2.67], [3.777, 1.259, -1.78], [3.777, 3.777, -1.78], [1.259, 1.259, -1.78], [1.259, 3.777, -1.78], [3.777, 2.518, -0.89], [3.777, 5.036, -0.89], [1.259, 2.518, -0.89], [1.259, 5.036, -0.89], [0.0, 0.0, 0.0], [0.0, 2.518, 0.0], [2.518, 0.0, 0.0], [2.518, 2.518, 0.0], [0.0, 1.259, 0.89], [0.0, 3.777, 0.89], [2.518, 1.259, 0.89], [2.518, 3.777, 0.89], [1.259, 3.777, 1.78], [1.259, 1.259, 1.78], [3.777, 3.777, 1.78], [3.777, 1.259, 1.78], [1.259, 0.0, 2.67], [1.259, 2.518, 2.67], [3.777, 0.0, 2.67], [3.777, 2.518, 2.67], [2.518, 2.518, 3.561], [2.518, 0.0, 3.561], [5.036, 2.518, 3.561], [5.036, 0.0, 3.561], [5.039, 1.26, 4.445], [5.04, 3.776, 4.441], [2.517, 3.776, 4.451], [2.514, 1.258, 4.45], [1.246, 3.772, 5.333], [3.794, 3.777, 5.33], [3.789, 1.261, 5.33], [1.247, 1.255, 5.34], [1.243, 2.518, 6.224], [3.786, 5.035, 6.214], [3.792, 2.522, 6.219], [1.243, 5.025, 6.22], [2.521, 2.527, 7.06], [2.518, 5.034, 7.054], [-0.004, 2.521, 7.162], [5.029, 5.03, 7.154], [2.512, 1.264, 7.888], [2.512, 3.785, 7.922], [5.031, 1.255, 8.049], [0.001, 3.775, 8.107], [1.352, 1.257, 8.882], [3.673, 1.259, 8.879], [3.684, 3.779, 8.93], [1.349, 3.773, 8.938], [3.34, 0.006, 9.734], [1.68, 0.004, 9.737], [1.684, 2.507, 9.734], [3.347, 2.514, 9.734], [-0.006, 1.261, 10.848], [2.508, 2.481, 11.987], [2.51, 0.034, 11.991], [5.028, 3.771, 12.342], [5.027, 1.252, 13.548], [2.509, 1.249, 14.864], [1.242, 3.766, 14.919], [3.774, 3.768, 14.917], [5.026, 1.249, 16.24], [2.508, 5.042, 17.599], [2.508, 2.492, 17.6], [5.025, 3.767, 17.599], [5.027, 1.248, 18.956], [2.51, 1.248, 20.339], [1.242, 3.764, 20.278], [3.774, 3.766, 20.279]]}, "structure_relaxed_in_r2scan": {"lattice_angstrom": [[5.035, 0.0, 0.0], [0.0, 5.035, 0.0], [-0.002, 1.256, 34.387]], "species": ["Nb", "Te", "Nb", "Nb", "Nb", "C", "C", "C", "C", "C", "C", "C", "C", "C", "C", "C", "C", "C", "C", "C", "C", "C", "C", "C", "C", "C", "C", "C", "C", "C", "C", "C", "C", "C", "C", "C", "C", "C", "C", "C", "C", "C", "C", "C", "C", "C", "C", "C", "C", "C", "C", "C", "C", "C", "C", "C", "C", "C", "C", "C", "C", "C", "C", "C", "C", "C", "C", "C", "C", "C", "C", "C", "C", "C", "C", "C", "C", "C", "C", "C", "C", "C", "C", "C", "C", "C", "C", "C", "C", "C", "C", "C", "C", "Nb", "Nb", "Nb", "Te", "Nb", "Te", "Nb", "Nb", "Nb", "Nb", "Nb", "Te", "Nb", "Te", "Nb", "Nb"], "cartesian_positions_angstrom": [[5.036, -0.0, -12.643], [5.036, 2.517, -11.428], [2.518, 3.806, -11.117], [2.518, 1.228, -11.118], [5.036, -0.002, -9.987], [1.714, 3.786, -8.862], [3.321, 1.249, -8.865], [3.319, 3.79, -8.86], [1.716, 1.243, -8.864], [3.68, 2.518, -8.061], [1.352, 2.513, -8.066], [1.361, -0.002, -8.0], [3.675, 0.003, -8.003], [0.0, 2.516, -7.243], [5.034, 0.001, -7.185], [2.514, 2.517, -7.047], [2.52, -0.002, -7.013], [5.038, 3.768, -6.292], [5.037, 1.266, -6.287], [2.517, 1.262, -6.18], [2.519, 3.772, -6.179], [1.246, 1.266, -5.337], [1.245, 3.77, -5.343], [3.794, 3.773, -5.345], [3.791, 1.261, -5.34], [1.245, -0.002, -4.454], [1.245, 2.521, -4.448], [3.791, -0.003, -4.452], [3.79, 2.52, -4.452], [2.518, 2.518, -3.561], [2.518, 0.0, -3.561], [0.0, 2.518, -3.561], [0.0, 0.0, -3.561], [2.518, 3.777, -2.67], [2.518, 1.259, -2.67], [0.0, 3.777, -2.67], [0.0, 1.259, -2.67], [3.777, 1.259, -1.78], [3.777, 3.777, -1.78], [1.259, 1.259, -1.78], [1.259, 3.777, -1.78], [3.777, 2.518, -0.89], [3.777, 5.036, -0.89], [1.259, 2.518, -0.89], [1.259, 5.036, -0.89], [0.0, 0.0, 0.0], [0.0, 2.518, 0.0], [2.518, 0.0, 0.0], [2.518, 2.518, 0.0], [0.0, 1.259, 0.89], [0.0, 3.777, 0.89], [2.518, 1.259, 0.89], [2.518, 3.777, 0.89], [1.259, 3.777, 1.78], [1.259, 1.259, 1.78], [3.777, 3.777, 1.78], [3.777, 1.259, 1.78], [1.259, 0.0, 2.67], [1.259, 2.518, 2.67], [3.777, 0.0, 2.67], [3.777, 2.518, 2.67], [2.518, 2.518, 3.561], [2.518, 0.0, 3.561], [5.036, 2.518, 3.561], [5.036, 0.0, 3.561], [5.035, 1.259, 4.448], [5.036, 3.776, 4.444], [2.523, 3.777, 4.452], [2.518, 1.259, 4.457], [1.248, 3.777, 5.335], [3.793, 3.777, 5.341], [3.791, 1.256, 5.346], [1.244, 1.255, 5.346], [1.244, 2.524, 6.228], [3.795, 5.029, 6.236], [3.794, 2.522, 6.231], [1.244, 5.026, 6.233], [2.518, 2.526, 7.067], [2.518, 5.031, 7.071], [0.003, 2.525, 7.179], [5.039, 5.025, 7.185], [2.517, 1.262, 7.9], [2.519, 3.777, 7.939], [5.032, 1.26, 8.077], [0.002, 3.773, 8.138], [1.36, 1.258, 8.89], [3.671, 1.256, 8.893], [3.682, 3.775, 8.956], [1.357, 3.776, 8.956], [3.32, 0.009, 9.754], [1.716, 0.013, 9.753], [1.715, 2.503, 9.752], [3.32, 2.504, 9.753], [-0.001, 1.257, 10.877], [2.516, 2.486, 12.009], [2.516, 0.029, 12.009], [5.034, 3.775, 12.317], [5.034, 1.257, 13.532], [2.516, 1.257, 14.936], [1.251, 3.774, 14.905], [3.781, 3.774, 14.905], [5.034, 1.256, 16.283], [2.516, 5.041, 17.637], [2.516, 2.507, 17.637], [5.033, 3.774, 17.638], [5.033, 1.256, 18.991], [2.515, 1.256, 20.337], [1.25, 3.774, 20.37], [3.781, 3.774, 20.37]]}}], "notes_on_the_results": {"notes": ["the search could add or remove atoms at the chemical potentials given, as if from a reservoir, and the interface energy includes what that gained; had the two crystals been their only source, with pure elements left over, the same cells would give 3.81 J/m², or less if those elements reacted in turn"]}, "run_times": ["structure search with the learned potential PET-MAD, 4 runs (109 to 204 atoms): 688 to 974 s each on 16 vCPUs (AMD EPYC, Intel Xeon).", "r²SCAN relaxation in our DFT code, 3 runs (109 to 204 atoms): 237 to 617 s each on 16 vCPUs (AMD EPYC, Intel Xeon).", "r²SCAN single point in our DFT code (160 atoms): 394 s on 16 vCPUs (Intel Xeon).", "r²SCAN single point in our DFT code, 2 runs (109 to 204 atoms): 133 to 220 s each on 16 vCPUs (Intel Xeon)."]}